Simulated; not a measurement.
{"material": "amorphous Ta₀.₇Zr₀.₃O₂.₃₅ on GaN", "family": "amorphous insulators on GaN and silicon carbide", "design": {"channel": "GaN", "host": "Ta", "guest": "Zr", "share": 0.3, "nitrogen": 0}, "what": "one periodic stack of amorphous Ta₀.₇Zr₀.₃O₂.₃₅ and GaN(0001), with two interfaces", "formula": "Ga120Ta22Zr9H18N120O82", "method": "Quenched from the melt with the learned potential PET-MAD, and partly relaxed in r²SCAN with the channel's inner planes held. The barriers use this stack's line-up, HSE06 edges for the channel, and dielectric-dependent PBE0 edges for the vibrating glass. The channel is two mirrored halves, whose backs are capped with hydrogen and face each other across a gap.", "check_against_measurements": {"summary": "Barriers for holes were compared with 18 photoemission values from three groups, mostly of simple oxides on GaN. A change of insulator within one group's values was 0.63 eV off, against 1.03 eV for predicting no change, but among the metal oxides alone it was hardly better than predicting no change. Barriers for electrons failed the same check (1.6 eV off, no better than no change), and oxynitrides, the interface's own dipole and the other properties are unchecked.", "properties": {"barrier for holes": {"bar": "missed, with an error in a change of 0.63 eV, where 0.5 was allowed and predicting no change gives 1.03", "least_change_taken_as_resolved": "0.65 eV"}}, "failed": {"barrier for electrons": "an error in a change of 1.63 eV, against a bar of 0.50 and 1.60 for predicting no change"}}, "known_limit": "Against 12 measured cases on GaN and SiC, ten of this method's conduction edges were within about 0.8 eV, as often high as low. MgO's was about 3 eV too low, and that of an oxide of Al and Ti 1.5 eV too high. So a change in the barrier for electrons between insulators was no better than predicting none.", "caveats": ["By our own rule, a cell is partly crystallised if its cations' strongest Bragg peak is over half a perfect crystal's. Glassy ones have 0.15 to 0.4 of it, and some lie between.", "The hybrid's gaps of these glasses can miss those of real films by about 2 eV either way. Silica's is 9.9 eV against a measured 8.9 (Afanas'ev and Stesmans, 2000), and MgO's barriers on GaN are 2.3 eV for holes and 0.1 for electrons, against a measured 1.2 and 2.8 (Supardan and colleagues, 2019)."], "against_photoemission": "This very pair wasn't compared. In the check's Ta₂O₅ on GaN, the insulator's conduction edge over the channel's valence edge is 0.78 eV above one group's measured value, and the barrier for holes is 0.44 eV above one group's measured value. This design may miss by another amount.", "quench_ps": 13.8, "partly_crystallised": false, "strongest_bragg_peak_of_the_cations": 0.278, "barriers_ev": {"electrons": 1.477, "holes": 0.91}, "r2scan_gap_at_one_k_point_ev": 2.312, "largest_force_left_ev_angstrom": 0.073, "structure_from_learned_potential": {"lattice_angstrom": [[9.567, 5.524, 0.0], [-9.567, 5.524, 0.0], [0.0, 0.0, 46.19]], "sites_fractional": [["Ga", 0.0029, 0.4978, 0.6059], ["Ga", 0.1664, 0.8304, 0.6112], ["Ga", 0.9958, 0.9973, 0.6097], ["Ga", 0.1606, 0.3295, 0.6057], ["Ga", 0.3372, 0.6661, 0.6085], ["Ga", 0.3296, 0.1631, 0.6048], ["Ga", 0.4915, 0.4939, 0.6061], ["Ga", 0.6619, 0.8305, 0.6], ["Ga", 0.4991, 0.0047, 0.609], ["Ga", 0.6647, 0.3326, 0.6069], ["Ga", 0.8299, 0.6621, 0.6086], ["Ga", 0.8285, 0.1629, 0.6066], ["N", 0.1711, 0.6683, 0.5945], ["N", 0.3296, 0.9947, 0.5941], ["N", 0.1589, 0.1609, 0.593], ["N", 0.3282, 0.4972, 0.5927], ["N", 0.4988, 0.8384, 0.5934], ["N", 0.4978, 0.331, 0.5922], ["N", 0.6615, 0.6624, 0.5934], ["N", 0.8312, 0.9963, 0.5929], ["N", 0.6643, 0.1665, 0.5935], ["N", 0.8352, 0.4992, 0.5938], ["N", 0.9982, 0.8307, 0.5961], ["N", 0.9941, 0.3268, 0.5923], ["Ga", 0.1678, 0.6679, 0.552], ["Ga", 0.3325, 0.9983, 0.5517], ["Ga", 0.1651, 0.1657, 0.5511], ["Ga", 0.3326, 0.4999, 0.5509], ["Ga", 0.498, 0.8343, 0.5507], ["Ga", 0.4999, 0.3328, 0.5506], ["Ga", 0.6664, 0.6646, 0.5505], ["Ga", 0.8353, 0.0012, 0.5505], ["Ga", 0.666, 0.1665, 0.5514], ["Ga", 0.8337, 0.4998, 0.5514], ["Ga", 0.0006, 0.8334, 0.5527], ["Ga", 0.9994, 0.3326, 0.5506], ["N", 0.0, 0.5, 0.5374], ["N", 0.1667, 0.8333, 0.5374], ["N", 0.0, 0.0, 0.5374], ["N", 0.1667, 0.3333, 0.5374], ["N", 0.3333, 0.6667, 0.5374], ["N", 0.3333, 0.1667, 0.5374], ["N", 0.5, 0.5, 0.5374], ["N", 0.6667, 0.8333, 0.5374], ["N", 0.5, 0.0, 0.5374], ["N", 0.6667, 0.3333, 0.5374], ["N", 0.8333, 0.6667, 0.5374], ["N", 0.8333, 0.1667, 0.5374], ["Ga", 0.0, 0.5, 0.495], ["Ga", 0.1667, 0.8333, 0.495], ["Ga", 0.0, 0.0, 0.495], ["Ga", 0.1667, 0.3333, 0.495], ["Ga", 0.3333, 0.6667, 0.495], ["Ga", 0.3333, 0.1667, 0.495], ["Ga", 0.5, 0.5, 0.495], ["Ga", 0.6667, 0.8333, 0.495], ["Ga", 0.5, 0.0, 0.495], ["Ga", 0.6667, 0.3333, 0.495], ["Ga", 0.8333, 0.6667, 0.495], ["Ga", 0.8333, 0.1667, 0.495], ["N", 0.1667, 0.6667, 0.4811], ["N", 0.3333, 1.0, 0.4811], ["N", 0.1667, 0.1667, 0.4811], ["N", 0.3333, 0.5, 0.4811], ["N", 0.5, 0.8333, 0.4811], ["N", 0.5, 0.3333, 0.4811], ["N", 0.6667, 0.6667, 0.4811], ["N", 0.8333, 1.0, 0.4811], ["N", 0.6667, 0.1667, 0.4811], ["N", 0.8333, 0.5, 0.4811], ["N", 0.0, 0.8333, 0.4811], ["N", 1.0, 0.3333, 0.4811], ["Ga", 0.1667, 0.6667, 0.4388], ["Ga", 0.3333, 1.0, 0.4388], ["Ga", 0.1667, 0.1667, 0.4388], ["Ga", 0.3333, 0.5, 0.4388], ["Ga", 0.5, 0.8333, 0.4388], ["Ga", 0.5, 0.3333, 0.4388], ["Ga", 0.6667, 0.6667, 0.4388], ["Ga", 0.8333, 1.0, 0.4388], ["Ga", 0.6667, 0.1667, 0.4388], ["Ga", 0.8333, 0.5, 0.4388], ["Ga", 0.0, 0.8333, 0.4388], ["Ga", 1.0, 0.3333, 0.4388], ["N", 0.0, 0.5, 0.4249], ["N", 0.1667, 0.8333, 0.4249], ["N", 0.0, 0.0, 0.4249], ["N", 0.1667, 0.3333, 0.4249], ["N", 0.3333, 0.6667, 0.4249], ["N", 0.3333, 0.1667, 0.4249], ["N", 0.5, 0.5, 0.4249], ["N", 0.6667, 0.8333, 0.4249], ["N", 0.5, 0.0, 0.4249], ["N", 0.6667, 0.3333, 0.4249], ["N", 0.8333, 0.6667, 0.4249], ["N", 0.8333, 0.1667, 0.4249], ["Ga", 0.0, 0.5, 0.3825], ["Ga", 0.1667, 0.8333, 0.3825], ["Ga", 0.0, 0.0, 0.3825], ["Ga", 0.1667, 0.3333, 0.3825], ["Ga", 0.3333, 0.6667, 0.3825], ["Ga", 0.3333, 0.1667, 0.3825], ["Ga", 0.5, 0.5, 0.3825], ["Ga", 0.6667, 0.8333, 0.3825], ["Ga", 0.5, 0.0, 0.3825], ["Ga", 0.6667, 0.3333, 0.3825], ["Ga", 0.8333, 0.6667, 0.3825], ["Ga", 0.8333, 0.1667, 0.3825], ["N", 0.1667, 0.6667, 0.3687], ["N", 0.3333, 1.0, 0.3687], ["N", 0.1667, 0.1667, 0.3687], ["N", 0.3333, 0.5, 0.3687], ["N", 0.5, 0.8333, 0.3687], ["N", 0.5, 0.3333, 0.3687], ["N", 0.6667, 0.6667, 0.3687], ["N", 0.8333, 1.0, 0.3687], ["N", 0.6667, 0.1667, 0.3687], ["N", 0.8333, 0.5, 0.3687], ["N", 0.0, 0.8333, 0.3687], ["N", 1.0, 0.3333, 0.3687], ["H", 0.3333, 1.0, 0.3466], ["H", 0.1667, 0.1667, 0.3466], ["H", 0.3333, 0.5, 0.3466], ["H", 0.5, 0.8333, 0.3466], ["H", 0.6667, 0.6667, 0.3466], ["H", 0.6667, 0.1667, 0.3466], ["H", 0.8333, 0.5, 0.3466], ["H", 0.0, 0.8333, 0.3466], ["H", 1.0, 0.3333, 0.3466], ["Ga", 0.0041, 0.4988, 0.9986], ["Ga", 0.1622, 0.8338, 0.0006], ["Ga", 0.9974, 0.0, 0.9987], ["Ga", 0.171, 0.3392, 0.9986], ["Ga", 0.3425, 0.6906, 0.0001], ["Ga", 0.3333, 0.1679, 0.0004], ["Ga", 0.5055, 0.5036, 0.9984], ["Ga", 0.6669, 0.8324, 0.0044], ["Ga", 0.4871, 0.9828, 0.0003], ["Ga", 0.6678, 0.3342, 0.0003], ["Ga", 0.8357, 0.6696, 0.0019], ["Ga", 0.8296, 0.1659, 0.9991], ["N", 0.1655, 0.6661, 0.0136], ["N", 0.3307, 0.0006, 0.0141], ["N", 0.1645, 0.1692, 0.0127], ["N", 0.3382, 0.5115, 0.011], ["N", 0.507, 0.836, 0.0179], ["N", 0.5016, 0.3356, 0.0138], ["N", 0.6667, 0.6643, 0.0154], ["N", 0.8343, 0.004, 0.014], ["N", 0.6574, 0.1598, 0.0123], ["N", 0.839, 0.5016, 0.0136], ["N", 0.9985, 0.8375, 0.0148], ["N", 0.0008, 0.3315, 0.0131], ["Ga", 0.1662, 0.666, 0.0559], ["Ga", 0.3333, 0.0003, 0.0562], ["Ga", 0.1658, 0.1668, 0.0555], ["Ga", 0.3347, 0.5022, 0.0549], ["Ga", 0.5004, 0.8336, 0.0584], ["Ga", 0.5004, 0.3339, 0.0559], ["Ga", 0.6661, 0.6653, 0.0569], ["Ga", 0.8345, 0.0015, 0.0562], ["Ga", 0.6651, 0.1651, 0.0554], ["Ga", 0.8348, 0.5003, 0.056], ["Ga", 1.0, 0.8344, 0.0565], ["Ga", 0.0004, 0.3331, 0.0556], ["N", 0.0, 0.5, 0.0701], ["N", 0.1667, 0.8333, 0.0701], ["N", 0.0, 0.0, 0.0701], ["N", 0.1667, 0.3333, 0.0701], ["N", 0.3333, 0.6667, 0.0701], ["N", 0.3333, 0.1667, 0.0701], ["N", 0.5, 0.5, 0.0701], ["N", 0.6667, 0.8333, 0.0701], ["N", 0.5, 0.0, 0.0701], ["N", 0.6667, 0.3333, 0.0701], ["N", 0.8333, 0.6667, 0.0701], ["N", 0.8333, 0.1667, 0.0701], ["Ga", 0.0, 0.5, 0.1125], ["Ga", 0.1667, 0.8333, 0.1125], ["Ga", 0.0, 0.0, 0.1125], ["Ga", 0.1667, 0.3333, 0.1125], ["Ga", 0.3333, 0.6667, 0.1125], ["Ga", 0.3333, 0.1667, 0.1125], ["Ga", 0.5, 0.5, 0.1125], ["Ga", 0.6667, 0.8333, 0.1125], ["Ga", 0.5, 0.0, 0.1125], ["Ga", 0.6667, 0.3333, 0.1125], ["Ga", 0.8333, 0.6667, 0.1125], ["Ga", 0.8333, 0.1667, 0.1125], ["N", 0.1667, 0.6667, 0.1263], ["N", 0.3333, 1.0, 0.1263], ["N", 0.1667, 0.1667, 0.1263], ["N", 0.3333, 0.5, 0.1263], ["N", 0.5, 0.8333, 0.1263], ["N", 0.5, 0.3333, 0.1263], ["N", 0.6667, 0.6667, 0.1263], ["N", 0.8333, 1.0, 0.1263], ["N", 0.6667, 0.1667, 0.1263], ["N", 0.8333, 0.5, 0.1263], ["N", 0.0, 0.8333, 0.1263], ["N", 1.0, 0.3333, 0.1263], ["Ga", 0.1667, 0.6667, 0.1687], ["Ga", 0.3333, 1.0, 0.1687], ["Ga", 0.1667, 0.1667, 0.1687], ["Ga", 0.3333, 0.5, 0.1687], ["Ga", 0.5, 0.8333, 0.1687], ["Ga", 0.5, 0.3333, 0.1687], ["Ga", 0.6667, 0.6667, 0.1687], ["Ga", 0.8333, 1.0, 0.1687], ["Ga", 0.6667, 0.1667, 0.1687], ["Ga", 0.8333, 0.5, 0.1687], ["Ga", 0.0, 0.8333, 0.1687], ["Ga", 1.0, 0.3333, 0.1687], ["N", 0.0, 0.5, 0.1825], ["N", 0.1667, 0.8333, 0.1825], ["N", 0.0, 0.0, 0.1825], ["N", 0.1667, 0.3333, 0.1825], ["N", 0.3333, 0.6667, 0.1825], ["N", 0.3333, 0.1667, 0.1825], ["N", 0.5, 0.5, 0.1825], ["N", 0.6667, 0.8333, 0.1825], ["N", 0.5, 0.0, 0.1825], ["N", 0.6667, 0.3333, 0.1825], ["N", 0.8333, 0.6667, 0.1825], ["N", 0.8333, 0.1667, 0.1825], ["Ga", 0.0, 0.5, 0.2249], ["Ga", 0.1667, 0.8333, 0.2249], ["Ga", 0.0, 0.0, 0.2249], ["Ga", 0.1667, 0.3333, 0.2249], ["Ga", 0.3333, 0.6667, 0.2249], ["Ga", 0.3333, 0.1667, 0.2249], ["Ga", 0.5, 0.5, 0.2249], ["Ga", 0.6667, 0.8333, 0.2249], ["Ga", 0.5, 0.0, 0.2249], ["Ga", 0.6667, 0.3333, 0.2249], ["Ga", 0.8333, 0.6667, 0.2249], ["Ga", 0.8333, 0.1667, 0.2249], ["N", 0.1667, 0.6667, 0.2388], ["N", 0.3333, 1.0, 0.2388], ["N", 0.1667, 0.1667, 0.2388], ["N", 0.3333, 0.5, 0.2388], ["N", 0.5, 0.8333, 0.2388], ["N", 0.5, 0.3333, 0.2388], ["N", 0.6667, 0.6667, 0.2388], ["N", 0.8333, 1.0, 0.2388], ["N", 0.6667, 0.1667, 0.2388], ["N", 0.8333, 0.5, 0.2388], ["N", 0.0, 0.8333, 0.2388], ["N", 1.0, 0.3333, 0.2388], ["H", 0.3333, 1.0, 0.2609], ["H", 0.1667, 0.1667, 0.2609], ["H", 0.3333, 0.5, 0.2609], ["H", 0.5, 0.8333, 0.2609], ["H", 0.6667, 0.6667, 0.2609], ["H", 0.6667, 0.1667, 0.2609], ["H", 0.8333, 0.5, 0.2609], ["H", 0.0, 0.8333, 0.2609], ["H", 1.0, 0.3333, 0.2609], ["O", 0.0282, 0.6038, 0.8007], ["O", 0.0308, 0.7276, 0.8504], ["O", 0.5502, 0.7607, 0.728], ["O", 0.492, 0.1584, 0.8574], ["O", 0.4259, 0.0075, 0.9164], ["O", 0.2148, 0.0263, 0.8469], ["Zr", 0.9975, 0.2489, 0.763], ["O", 0.9209, 0.9114, 0.8715], ["O", 0.4718, 0.4591, 0.6458], ["O", 0.7257, 0.6719, 0.7486], ["O", 0.2403, 0.6458, 0.9215], ["O", 0.3693, 0.0529, 0.7976], ["Ta", 0.7843, 0.8445, 0.9402], ["O", 0.1895, 0.6146, 0.693], ["O", 0.2867, 0.4574, 0.6901], ["Ta", 0.4728, 0.7561, 0.8221], ["Zr", 0.3607, 0.0085, 0.7548], ["O", 0.7763, 0.43, 0.756], ["Ta", 0.4901, 0.1759, 0.8976], ["Ta", 0.3168, 0.2527, 0.7329], ["O", 0.6881, 0.0133, 0.6941], ["O", 0.5056, 0.031, 0.6485], ["O", 0.6302, 0.6535, 0.687], ["Zr", 0.358, 0.3217, 0.9337], ["O", 0.8085, 0.6802, 0.9625], ["Ta", 0.5085, 0.6405, 0.7608], ["O", 0.5449, 0.3399, 0.8119], ["O", 0.6425, 0.8134, 0.9646], ["Zr", 0.6974, 0.9738, 0.7396], ["O", 0.9879, 0.7614, 0.7063], ["O", 0.0228, 0.4677, 0.9584], ["O", 0.8185, 0.1092, 0.8544], ["O", 0.407, 0.5748, 0.8369], ["Ta", 0.1727, 0.6331, 0.7748], ["O", 0.6697, 0.7433, 0.8416], ["Ta", 0.6089, 0.5502, 0.8364], ["O", 0.9942, 0.2673, 0.8058], ["O", 0.6842, 0.2224, 0.9073], ["Zr", 0.1813, 0.7967, 0.6919], ["O", 0.748, 0.9416, 0.9114], ["O", 0.8381, 0.9124, 0.7069], ["O", 0.4775, 0.2419, 0.7518], ["Ta", 0.277, 0.3895, 0.8585], ["O", 0.7484, 0.5134, 0.7032], ["Ta", 0.7088, 0.5312, 0.9338], ["O", 0.337, 0.0001, 0.704], ["Zr", 0.4374, 0.6634, 0.6855], ["O", 0.1865, 0.2882, 0.7513], ["O", 0.2226, 0.0698, 0.7474], ["O", 0.8139, 0.1314, 0.6455], ["Ta", 0.9769, 0.2839, 0.8449], ["O", 0.5219, 0.4852, 0.9583], ["O", 0.3868, 0.8399, 0.9706], ["O", 0.7532, 0.5512, 0.8588], ["O", 0.3274, 0.1794, 0.9613], ["O", 0.8162, 0.188, 0.9598], ["O", 0.8666, 0.0408, 0.7629], ["Ta", 0.5147, 0.0295, 0.6883], ["O", 0.5409, 0.8823, 0.8519], ["O", 0.1298, 0.8181, 0.9622], ["Ta", 0.8014, 0.7224, 0.7119], ["O", 0.165, 0.3278, 0.6459], ["O", 0.4644, 0.4597, 0.7451], ["O", 0.6508, 0.3444, 0.6461], ["O", 0.2035, 0.175, 0.6983], ["O", 0.4752, 0.4284, 0.864], ["Ta", 0.8748, 0.0612, 0.6756], ["Ta", 0.3014, 0.2936, 0.6677], ["O", 0.9477, 0.9726, 0.9595], ["O", 0.3213, 0.1813, 0.9013], ["O", 0.8168, 0.2109, 0.7381], ["O", 0.8505, 0.5078, 0.9186], ["O", 0.934, 0.4203, 0.6963], ["O", 0.5355, 0.0108, 0.7402], ["O", 0.9593, 0.9962, 0.6491], ["Ta", 0.0766, 0.8921, 0.8697], ["O", 0.1681, 0.817, 0.6508], ["Ta", 0.1474, 0.4559, 0.9283], ["O", 0.139, 0.864, 0.9042], ["Ta", 0.8248, 0.3229, 0.9338], ["O", 0.411, 0.83, 0.691], ["O", 0.5767, 0.8158, 0.7857], ["Ta", 0.382, 0.1732, 0.8268], ["O", 0.0431, 0.482, 0.6436], ["O", 0.7675, 0.5654, 0.8058], ["O", 0.0002, 0.2299, 0.6921], ["O", 0.7778, 0.6256, 0.6464], ["Ta", 0.7836, 0.3483, 0.7212], ["Ta", 0.6371, 0.4764, 0.6686], ["O", 0.3067, 0.1633, 0.6437], ["O", 0.5521, 0.567, 0.7952], ["Ta", 0.8965, 0.5602, 0.832], ["Zr", 0.738, 0.9199, 0.8686], ["O", 0.3255, 0.591, 0.7673], ["O", 0.88, 0.392, 0.8444], ["O", 0.5554, 0.3658, 0.9154], ["O", 0.4598, 0.348, 0.694], ["O", 0.4124, 0.6783, 0.6444], ["O", 0.2183, 0.7863, 0.7503], ["O", 0.206, 0.3656, 0.9574], ["O", 0.2881, 0.2791, 0.826], ["O", 0.7124, 0.3719, 0.9612], ["Zr", 0.613, 0.4352, 0.7721], ["Zr", 0.264, 0.8339, 0.934], ["O", 0.7223, 0.6847, 0.9129], ["O", 0.057, 0.4617, 0.7564], ["O", 0.1554, 0.4624, 0.8504], ["O", 0.271, 0.4155, 0.903], ["O", 0.0964, 0.2238, 0.863], ["Ta", 0.0946, 0.4315, 0.6772], ["O", 0.6252, 0.2259, 0.7001], ["O", 0.9822, 0.3482, 0.9076], ["O", 0.3078, 0.7398, 0.8079]]}, "structure_after_r2scan": {"lattice_angstrom": [[9.567, 5.524, 0.0], [-9.567, 5.524, 0.0], [0.0, 0.0, 46.19]], "sites_fractional": [["Ga", 0.0033, 0.4981, 0.6068], ["Ga", 0.1686, 0.8324, 0.6109], ["Ga", 0.998, 0.999, 0.6096], ["Ga", 0.1629, 0.3312, 0.6058], ["Ga", 0.3417, 0.6691, 0.6085], ["Ga", 0.3314, 0.1647, 0.605], ["Ga", 0.4944, 0.4953, 0.6062], ["Ga", 0.6631, 0.8316, 0.6012], ["Ga", 0.5015, 0.007, 0.6094], ["Ga", 0.6667, 0.3343, 0.6068], ["Ga", 0.8321, 0.6636, 0.6087], ["Ga", 0.8301, 0.1635, 0.6068], ["N", 0.1723, 0.6682, 0.595], ["N", 0.3322, 0.9969, 0.5942], ["N", 0.1612, 0.163, 0.593], ["N", 0.331, 0.4993, 0.5928], ["N", 0.5011, 0.8411, 0.5933], ["N", 0.4995, 0.3321, 0.5922], ["N", 0.6636, 0.664, 0.5936], ["N", 0.8325, 0.9968, 0.5929], ["N", 0.6664, 0.1681, 0.5935], ["N", 0.8372, 0.5008, 0.5937], ["N", 0.0002, 0.8321, 0.5959], ["N", 0.9963, 0.3285, 0.5926], ["Ga", 0.1679, 0.6677, 0.5523], ["Ga", 0.333, 0.9987, 0.5519], ["Ga", 0.1654, 0.1659, 0.5512], ["Ga", 0.3329, 0.5001, 0.551], ["Ga", 0.4986, 0.8349, 0.5508], ["Ga", 0.5001, 0.3329, 0.5507], ["Ga", 0.6666, 0.6651, 0.5507], ["Ga", 0.8351, 0.001, 0.5507], ["Ga", 0.6662, 0.1667, 0.5515], ["Ga", 0.834, 0.5, 0.5515], ["Ga", 0.0007, 0.8336, 0.5527], ["Ga", 0.9995, 0.3328, 0.5509], ["N", 0.0, 0.5, 0.5374], ["N", 0.1667, 0.8333, 0.5374], ["N", 0.0, 0.0, 0.5374], ["N", 0.1667, 0.3333, 0.5374], ["N", 0.3333, 0.6667, 0.5374], ["N", 0.3333, 0.1667, 0.5374], ["N", 0.5, 0.5, 0.5374], ["N", 0.6667, 0.8333, 0.5374], ["N", 0.5, 0.0, 0.5374], ["N", 0.6667, 0.3333, 0.5374], ["N", 0.8333, 0.6667, 0.5374], ["N", 0.8333, 0.1667, 0.5374], ["Ga", 0.0, 0.5, 0.495], ["Ga", 0.1667, 0.8333, 0.495], ["Ga", 0.0, 0.0, 0.495], ["Ga", 0.1667, 0.3333, 0.495], ["Ga", 0.3333, 0.6667, 0.495], ["Ga", 0.3333, 0.1667, 0.495], ["Ga", 0.5, 0.5, 0.495], ["Ga", 0.6667, 0.8333, 0.495], ["Ga", 0.5, 0.0, 0.495], ["Ga", 0.6667, 0.3333, 0.495], ["Ga", 0.8333, 0.6667, 0.495], ["Ga", 0.8333, 0.1667, 0.495], ["N", 0.1667, 0.6667, 0.4811], ["N", 0.3333, 1.0, 0.4811], ["N", 0.1667, 0.1667, 0.4811], ["N", 0.3333, 0.5, 0.4811], ["N", 0.5, 0.8333, 0.4811], ["N", 0.5, 0.3333, 0.4811], ["N", 0.6667, 0.6667, 0.4811], ["N", 0.8333, 1.0, 0.4811], ["N", 0.6667, 0.1667, 0.4811], ["N", 0.8333, 0.5, 0.4811], ["N", 0.0, 0.8333, 0.4811], ["N", 1.0, 0.3333, 0.4811], ["Ga", 0.1667, 0.6667, 0.4388], ["Ga", 0.3333, 1.0, 0.4388], ["Ga", 0.1667, 0.1667, 0.4388], ["Ga", 0.3333, 0.5, 0.4388], ["Ga", 0.5, 0.8333, 0.4388], ["Ga", 0.5, 0.3333, 0.4388], ["Ga", 0.6667, 0.6667, 0.4388], ["Ga", 0.8333, 1.0, 0.4388], ["Ga", 0.6667, 0.1667, 0.4388], ["Ga", 0.8333, 0.5, 0.4388], ["Ga", 0.0, 0.8333, 0.4388], ["Ga", 1.0, 0.3333, 0.4388], ["N", 0.0, 0.5, 0.4249], ["N", 0.1667, 0.8333, 0.4249], ["N", 0.0, 0.0, 0.4249], ["N", 0.1667, 0.3333, 0.4249], ["N", 0.3333, 0.6667, 0.4249], ["N", 0.3333, 0.1667, 0.4249], ["N", 0.5, 0.5, 0.4249], ["N", 0.6667, 0.8333, 0.4249], ["N", 0.5, 0.0, 0.4249], ["N", 0.6667, 0.3333, 0.4249], ["N", 0.8333, 0.6667, 0.4249], ["N", 0.8333, 0.1667, 0.4249], ["Ga", 0.0, 0.5, 0.3825], ["Ga", 0.1667, 0.8333, 0.3825], ["Ga", 0.0, 0.0, 0.3825], ["Ga", 0.1667, 0.3333, 0.3825], ["Ga", 0.3333, 0.6667, 0.3825], ["Ga", 0.3333, 0.1667, 0.3825], ["Ga", 0.5, 0.5, 0.3825], ["Ga", 0.6667, 0.8333, 0.3825], ["Ga", 0.5, 0.0, 0.3825], ["Ga", 0.6667, 0.3333, 0.3825], ["Ga", 0.8333, 0.6667, 0.3825], ["Ga", 0.8333, 0.1667, 0.3825], ["N", 0.1667, 0.6667, 0.3687], ["N", 0.3333, 1.0, 0.3687], ["N", 0.1667, 0.1667, 0.3687], ["N", 0.3333, 0.5, 0.3687], ["N", 0.5, 0.8333, 0.3687], ["N", 0.5, 0.3333, 0.3687], ["N", 0.6667, 0.6667, 0.3687], ["N", 0.8333, 1.0, 0.3687], ["N", 0.6667, 0.1667, 0.3687], ["N", 0.8333, 0.5, 0.3687], ["N", 0.0, 0.8333, 0.3687], ["N", 1.0, 0.3333, 0.3687], ["H", 0.3333, 1.0, 0.3466], ["H", 0.1667, 0.1667, 0.3466], ["H", 0.3333, 0.5, 0.3466], ["H", 0.5, 0.8333, 0.3466], ["H", 0.6667, 0.6667, 0.3466], ["H", 0.6667, 0.1667, 0.3466], ["H", 0.8333, 0.5, 0.3466], ["H", 0.0, 0.8333, 0.3466], ["H", 1.0, 0.3333, 0.3466], ["Ga", 0.0055, 0.4989, 0.9985], ["Ga", 0.1627, 0.8333, 0.0004], ["Ga", 0.9965, 0.9991, 0.9981], ["Ga", 0.1709, 0.3383, 0.9989], ["Ga", 0.3436, 0.6904, 0.0002], ["Ga", 0.3335, 0.1665, 0.0008], ["Ga", 0.505, 0.5025, 0.9985], ["Ga", 0.6674, 0.8318, 0.0042], ["Ga", 0.4886, 0.9832, 0.0003], ["Ga", 0.6682, 0.334, 0.0002], ["Ga", 0.8357, 0.669, 0.0015], ["Ga", 0.8302, 0.1662, 0.9989], ["N", 0.1666, 0.6661, 0.0136], ["N", 0.3312, 0.9993, 0.0142], ["N", 0.1641, 0.168, 0.0126], ["N", 0.3384, 0.5108, 0.0112], ["N", 0.5081, 0.8359, 0.018], ["N", 0.502, 0.3351, 0.0139], ["N", 0.6669, 0.6635, 0.0153], ["N", 0.8345, 0.0037, 0.0139], ["N", 0.6586, 0.1604, 0.0123], ["N", 0.8399, 0.5017, 0.0134], ["N", 0.9985, 0.8372, 0.0145], ["N", 0.0011, 0.3315, 0.0132], ["Ga", 0.1662, 0.6661, 0.0559], ["Ga", 0.3332, 0.0, 0.0562], ["Ga", 0.1654, 0.1664, 0.0554], ["Ga", 0.3347, 0.5023, 0.055], ["Ga", 0.5006, 0.8336, 0.0584], ["Ga", 0.5005, 0.3339, 0.056], ["Ga", 0.6661, 0.6653, 0.0568], ["Ga", 0.8344, 0.0014, 0.056], ["Ga", 0.6651, 0.1651, 0.0554], ["Ga", 0.835, 0.5006, 0.0559], ["Ga", 0.9999, 0.8344, 0.0562], ["Ga", 0.0003, 0.3331, 0.0556], ["N", 0.0, 0.5, 0.0701], ["N", 0.1667, 0.8333, 0.0701], ["N", 0.0, 0.0, 0.0701], ["N", 0.1667, 0.3333, 0.0701], ["N", 0.3333, 0.6667, 0.0701], ["N", 0.3333, 0.1667, 0.0701], ["N", 0.5, 0.5, 0.0701], ["N", 0.6667, 0.8333, 0.0701], ["N", 0.5, 0.0, 0.0701], ["N", 0.6667, 0.3333, 0.0701], ["N", 0.8333, 0.6667, 0.0701], ["N", 0.8333, 0.1667, 0.0701], ["Ga", 0.0, 0.5, 0.1125], ["Ga", 0.1667, 0.8333, 0.1125], ["Ga", 0.0, 0.0, 0.1125], ["Ga", 0.1667, 0.3333, 0.1125], ["Ga", 0.3333, 0.6667, 0.1125], ["Ga", 0.3333, 0.1667, 0.1125], ["Ga", 0.5, 0.5, 0.1125], ["Ga", 0.6667, 0.8333, 0.1125], ["Ga", 0.5, 0.0, 0.1125], ["Ga", 0.6667, 0.3333, 0.1125], ["Ga", 0.8333, 0.6667, 0.1125], ["Ga", 0.8333, 0.1667, 0.1125], ["N", 0.1667, 0.6667, 0.1263], ["N", 0.3333, 1.0, 0.1263], ["N", 0.1667, 0.1667, 0.1263], ["N", 0.3333, 0.5, 0.1263], ["N", 0.5, 0.8333, 0.1263], ["N", 0.5, 0.3333, 0.1263], ["N", 0.6667, 0.6667, 0.1263], ["N", 0.8333, 1.0, 0.1263], ["N", 0.6667, 0.1667, 0.1263], ["N", 0.8333, 0.5, 0.1263], ["N", 0.0, 0.8333, 0.1263], ["N", 1.0, 0.3333, 0.1263], ["Ga", 0.1667, 0.6667, 0.1687], ["Ga", 0.3333, 1.0, 0.1687], ["Ga", 0.1667, 0.1667, 0.1687], ["Ga", 0.3333, 0.5, 0.1687], ["Ga", 0.5, 0.8333, 0.1687], ["Ga", 0.5, 0.3333, 0.1687], ["Ga", 0.6667, 0.6667, 0.1687], ["Ga", 0.8333, 1.0, 0.1687], ["Ga", 0.6667, 0.1667, 0.1687], ["Ga", 0.8333, 0.5, 0.1687], ["Ga", 0.0, 0.8333, 0.1687], ["Ga", 1.0, 0.3333, 0.1687], ["N", 0.0, 0.5, 0.1825], ["N", 0.1667, 0.8333, 0.1825], ["N", 0.0, 0.0, 0.1825], ["N", 0.1667, 0.3333, 0.1825], ["N", 0.3333, 0.6667, 0.1825], ["N", 0.3333, 0.1667, 0.1825], ["N", 0.5, 0.5, 0.1825], ["N", 0.6667, 0.8333, 0.1825], ["N", 0.5, 0.0, 0.1825], ["N", 0.6667, 0.3333, 0.1825], ["N", 0.8333, 0.6667, 0.1825], ["N", 0.8333, 0.1667, 0.1825], ["Ga", 0.0, 0.5, 0.2249], ["Ga", 0.1667, 0.8333, 0.2249], ["Ga", 0.0, 0.0, 0.2249], ["Ga", 0.1667, 0.3333, 0.2249], ["Ga", 0.3333, 0.6667, 0.2249], ["Ga", 0.3333, 0.1667, 0.2249], ["Ga", 0.5, 0.5, 0.2249], ["Ga", 0.6667, 0.8333, 0.2249], ["Ga", 0.5, 0.0, 0.2249], ["Ga", 0.6667, 0.3333, 0.2249], ["Ga", 0.8333, 0.6667, 0.2249], ["Ga", 0.8333, 0.1667, 0.2249], ["N", 0.1667, 0.6667, 0.2388], ["N", 0.3333, 1.0, 0.2388], ["N", 0.1667, 0.1667, 0.2388], ["N", 0.3333, 0.5, 0.2388], ["N", 0.5, 0.8333, 0.2388], ["N", 0.5, 0.3333, 0.2388], ["N", 0.6667, 0.6667, 0.2388], ["N", 0.8333, 1.0, 0.2388], ["N", 0.6667, 0.1667, 0.2388], ["N", 0.8333, 0.5, 0.2388], ["N", 0.0, 0.8333, 0.2388], ["N", 1.0, 0.3333, 0.2388], ["H", 0.3333, 1.0, 0.2609], ["H", 0.1667, 0.1667, 0.2609], ["H", 0.3333, 0.5, 0.2609], ["H", 0.5, 0.8333, 0.2609], ["H", 0.6667, 0.6667, 0.2609], ["H", 0.6667, 0.1667, 0.2609], ["H", 0.8333, 0.5, 0.2609], ["H", 0.0, 0.8333, 0.2609], ["H", 1.0, 0.3333, 0.2609], ["O", 0.0428, 0.6313, 0.8027], ["O", 0.0162, 0.7358, 0.8524], ["O", 0.5745, 0.7771, 0.7254], ["O", 0.494, 0.1505, 0.8571], ["O", 0.4316, 0.0081, 0.9167], ["O", 0.217, 0.0322, 0.8471], ["Zr", 0.005, 0.2529, 0.7646], ["O", 0.9274, 0.9217, 0.8776], ["O", 0.4783, 0.4631, 0.6458], ["O", 0.734, 0.6757, 0.7482], ["O", 0.2472, 0.6441, 0.9225], ["O", 0.3828, 0.0712, 0.7987], ["Ta", 0.7809, 0.8426, 0.9394], ["O", 0.209, 0.6302, 0.6894], ["O", 0.293, 0.4643, 0.69], ["Ta", 0.505, 0.7435, 0.8214], ["Zr", 0.3718, 0.0238, 0.7562], ["O", 0.7822, 0.4385, 0.7571], ["Ta", 0.4913, 0.1736, 0.897], ["Ta", 0.3237, 0.2631, 0.7329], ["O", 0.6992, 0.0239, 0.695], ["O", 0.5125, 0.0377, 0.6489], ["O", 0.6374, 0.6553, 0.6869], ["Zr", 0.3552, 0.3137, 0.9341], ["O", 0.8068, 0.6783, 0.9623], ["Ta", 0.513, 0.6561, 0.7579], ["O", 0.5419, 0.3551, 0.8102], ["O", 0.6421, 0.8098, 0.9646], ["Zr", 0.7048, 0.9852, 0.7406], ["O", 0.998, 0.7672, 0.7059], ["O", 0.0255, 0.468, 0.9584], ["O", 0.8162, 0.1121, 0.8568], ["O", 0.4329, 0.5692, 0.8448], ["Ta", 0.1854, 0.644, 0.7771], ["O", 0.683, 0.7452, 0.8401], ["Ta", 0.6003, 0.5326, 0.8364], ["O", 0.9841, 0.2505, 0.8076], ["O", 0.6861, 0.2246, 0.9074], ["Zr", 0.1927, 0.8102, 0.6913], ["O", 0.7301, 0.9324, 0.9114], ["O", 0.8509, 0.9184, 0.7055], ["O", 0.4881, 0.2561, 0.7514], ["Ta", 0.2718, 0.3743, 0.8589], ["O", 0.7592, 0.5191, 0.7031], ["Ta", 0.7051, 0.5285, 0.9339], ["O", 0.3477, 0.0137, 0.7038], ["Zr", 0.4396, 0.6728, 0.6855], ["O", 0.1958, 0.3005, 0.7516], ["O", 0.2321, 0.0816, 0.7479], ["O", 0.8131, 0.1286, 0.6454], ["Ta", 0.9743, 0.2838, 0.8459], ["O", 0.5196, 0.4806, 0.9586], ["O", 0.3907, 0.841, 0.9707], ["O", 0.7434, 0.5406, 0.859], ["O", 0.328, 0.1727, 0.9617], ["O", 0.8182, 0.1894, 0.9597], ["O", 0.8786, 0.046, 0.7618], ["Ta", 0.526, 0.0422, 0.6889], ["O", 0.5515, 0.8785, 0.8485], ["O", 0.133, 0.816, 0.9621], ["Ta", 0.8102, 0.729, 0.7114], ["O", 0.1718, 0.3371, 0.6459], ["O", 0.4719, 0.4714, 0.7449], ["O", 0.6557, 0.349, 0.6459], ["O", 0.2089, 0.1851, 0.6985], ["O", 0.461, 0.375, 0.8603], ["Ta", 0.8822, 0.0666, 0.6756], ["Ta", 0.3083, 0.3006, 0.6676], ["O", 0.9442, 0.9711, 0.959], ["O", 0.3174, 0.1716, 0.9018], ["O", 0.8252, 0.2214, 0.7404], ["O", 0.8491, 0.5076, 0.9189], ["O", 0.9644, 0.4442, 0.7025], ["O", 0.5437, 0.0243, 0.74], ["O", 0.968, 0.0032, 0.6488], ["Ta", 0.0827, 0.9035, 0.8718], ["O", 0.1767, 0.8266, 0.6505], ["Ta", 0.1507, 0.4545, 0.9286], ["O", 0.1483, 0.8639, 0.9043], ["Ta", 0.8267, 0.3245, 0.9337], ["O", 0.4219, 0.8428, 0.692], ["O", 0.5885, 0.8296, 0.7828], ["Ta", 0.3842, 0.1846, 0.8286], ["O", 0.0289, 0.4766, 0.6451], ["O", 0.7657, 0.5724, 0.806], ["O", 0.0033, 0.2386, 0.6918], ["O", 0.7858, 0.6308, 0.6467], ["Ta", 0.7975, 0.3609, 0.7225], ["Ta", 0.6443, 0.4807, 0.6689], ["O", 0.3104, 0.1679, 0.6439], ["O", 0.5412, 0.5852, 0.7958], ["Ta", 0.8995, 0.5706, 0.8316], ["Zr", 0.7426, 0.9189, 0.8689], ["O", 0.3343, 0.6186, 0.7556], ["O", 0.892, 0.4053, 0.8436], ["O", 0.5514, 0.3619, 0.9154], ["O", 0.4664, 0.3539, 0.6941], ["O", 0.4253, 0.6885, 0.644], ["O", 0.2309, 0.8032, 0.7544], ["O", 0.2051, 0.3611, 0.9579], ["O", 0.2723, 0.2732, 0.8241], ["O", 0.7119, 0.3705, 0.9612], ["Zr", 0.621, 0.4526, 0.7707], ["Zr", 0.2698, 0.8332, 0.9343], ["O", 0.714, 0.6794, 0.9128], ["O", 0.0643, 0.4662, 0.7626], ["O", 0.1638, 0.4564, 0.8481], ["O", 0.2726, 0.4101, 0.9035], ["O", 0.0893, 0.218, 0.8651], ["Ta", 0.102, 0.4395, 0.6774], ["O", 0.6453, 0.2392, 0.6996], ["O", 0.9852, 0.3515, 0.9074], ["O", 0.3222, 0.696, 0.8081]]}, "definitions": "The barrier for holes is the channel's valence edge less the insulator's, and that for electrons is the insulator's conduction edge less the channel's. By our own rule, the glass's valence edge passes over one filled level for every 20 anions, which in oxides usually puts it 0.2 to 0.7 eV under the highest, and with nitrogen can put it further. Its conduction edge passes over up to as many empty levels that are spread over fewer than ten atoms.", "run_times": ["r²SCAN and HSE06 on the channel's crystal (4 atoms): 11 s on 16 vCPUs (Intel Xeon).", "melt, quench and vibrations of the glass with PET-MAD, 6 runs (97 atoms): 1,960 to 2,048 s each on 4 vCPUs (AMD EPYC).", "r²SCAN relaxation of the glass in the DFT code, 6 runs (97 atoms): 258 to 1,275 s each on 16 vCPUs (AMD EPYC, Intel Xeon).", "levels of the glass in the DFT code, once with HSE06 and twice with dielectric-dependent PBE0, 6 runs (97 atoms): 197 to 772 s each on 16 vCPUs (AMD EPYC, Intel Xeon).", "melt and quench of the insulator on the channel with PET-MAD, 10 runs (281 atoms): 1,054 to 2,757 s each on 16 vCPUs (AMD EPYC, Intel Xeon).", "r²SCAN relaxation of the stack in the DFT code, 10 runs (371 atoms): 693 to 1,557 s each on 16 vCPUs (Intel Xeon)."]}